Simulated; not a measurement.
{"material": "ReB₂ on AlN(0001)", "family": "contacts to nitride semiconductors", "design": {"semiconductor": "AlN", "face": "(0001)", "contact": "ReB2"}, "name": "ReB₂ on AlN(0001)", "semiconductor": "AlN", "semiconductor_face": "(0001)", "contact": "ReB2", "contact_structure": "relaxed from COD 2310090", "contact_space_group": "P6_3/mmc", "spin": "none, so any magnetic order is left out", "terminating_element": null, "segregated_element": null, "method": "Periodic cells of alternating semiconductor and contact, each with two interfaces and its own orientation of the contact, which takes the strain. The learned potential PET-MAD chose each cell's endings and arrangement. Our DFT code then relaxed all but the semiconductor's middle in r²SCAN (PAW, 480 eV). A barrier joins r²SCAN's Fermi level to the bulk's HSE06 band edges through the electrostatic potential in that middle, with spin–orbit coupling in the valence edge. It is the named face's, and the interface energy is the mean of that face's and the opposite one's. The interface energy is against the bulk semiconductor and the strained contact, whose strain energy is the learned potential's, at the chemical potentials given, which are in the middle of any range that is left free, and against the pure element for any added atoms. That with no reservoir has each cell at the potentials that favour it least, of those that the two crystals allow. A relaxation has settled once its forces are under 0.12 eV/Å and the next step promises under 0.03 eV, or once they are under 0.35 eV/Å and two steps have gained under 0.03 eV.", "check_against_measurements": {"summary": "This method failed its comparison with measurements on such contacts. Against published electron barriers of 13 contacts on GaN and AlN, it was 1.16 eV off (root mean square), though studies of n-type and p-type layers differ by more than that among themselves. Within one study, the difference between two contacts was 1.00 eV off, which is worse than the 0.42 eV of predicting none. AlGaN₂, BN, most compounds and interface energies are unchecked. That comparison came before the search was made to favour stoichiometric faces, and a rerun of most of its cases was still worse than predicting none. The calculated gaps of GaN and AlN are 3.15 and 5.61 eV, against a measured 3.43 (Liu et al., MRS Proceedings) and 6.02 (Physical Review B 82, 075208, 2010). So these values are this method's, and aren't known to be a real contact's.", "properties": {}}, "notes": ["with one cell, the barrier is that of the arrangement found, and another search could give a different one", "on this polar face the barrier is rough, as the potential's slope in the semiconductor's middle is followed in a straight line to the face", "every interface is clean and at 0 K; the search lets the outer 3 to 4 Å of each crystal mix, which for a reactive metal can take up most or all of the contact, as that may be only 11 Å thick", "the search is short and can miss the lowest arrangement, and the barriers have no image lowering or band bending", "the k-mesh is shifted to leave out the zone's centre, so states at a band's very edge aren't sampled; a negative barrier means that the Fermi level lies in the band, and its size is rough", "VASP supplied the band edges' small steps from the k-mesh to the true extrema, and the spin–orbit shift", "in choosing the cells, any more or less N than a stoichiometric face has was priced at whichever end of the semiconductor's range of chemical potentials favours it least", "the search could add or remove outer atoms, so the element that meets the contact needn't be the one that usually ends this face"], "electron_barrier_eV": 1.51, "hole_barrier_eV": 4.1, "hse06_band_gap_eV": 5.61, "interface_energy_J_per_m2": 3.35, "interface_energy_with_no_reservoir_J_per_m2": 3.68, "values_are": "means over the cells", "cells_without_a_result": 0, "barrier_standard_error_eV": 0.27, "barrier_standard_error_is": "from the 0.27 eV by which such a contact's cells usually scatter", "chemical_potentials_against_the_elements_eV": {"Al": -1.63, "N": -1.63, "Re": -0.69, "B": -0.34}, "cells": [{"contact_face": "(0001)", "contact_strains_percent": [7.0, 7.0], "area_angstrom2": 25.1, "formula": "Al27B21N27Re12", "electron_barrier_eV": 1.51, "hole_barrier_eV": 4.1, "interface_energy_J_per_m2": 3.35, "rough_electron_barrier_at_the_opposite_face_eV": 2.81, "k_mesh": [6, 6, 1], "largest_force_eV_per_angstrom": 0.03, "relaxation_settled": true, "thickest_mixed_layer_angstrom": 0.0, "contact_atoms": 33, "contact_atoms_over_3.6_angstrom_from_the_semiconductors": 21, "structure_from_the_learned_potential": {"lattice_angstrom": [[0.0, 5.38, 0.0], [-4.659, -2.69, 0.0], [-1.561, -2.691, 36.375]], "species": ["B", "B", "B", "Re", "Re", "Re", "B", "B", "B", "N", "N", "N", "Al", "Al", "Al", "N", "N", "N", "Al", "Al", "Al", "N", "N", "N", "Al", "Al", "Al", "N", "N", "N", "Al", "Al", "Al", "N", "N", "N", "Al", "Al", "Al", "N", "N", "N", "Al", "Al", "Al", "N", "N", "N", "Al", "Al", "Al", "N", "N", "N", "Al", "Al", "Al", "N", "N", "N", "Al", "Al", "Al", "Re", "Re", "Re", "B", "B", "B", "B", "B", "B", "Re", "Re", "Re", "B", "B", "B", "B", "B", "B", "Re", "Re", "Re", "B", "B", "B"], "cartesian_positions_angstrom": [[-3.106, -0.005, -14.594], [-1.554, 2.685, -14.594], [-0.001, -0.005, -14.594], [-4.658, -0.903, -13.122], [-1.552, 4.476, -13.122], [-3.105, 1.786, -13.122], [-1.558, 2.683, -11.727], [-0.005, -0.007, -11.727], [-3.111, -0.007, -11.727], [-1.551, 2.687, -10.234], [-3.104, -0.003, -10.234], [-4.657, 2.687, -10.234], [-4.657, -0.899, -9.674], [-3.104, 1.79, -9.674], [-1.551, 4.48, -9.674], [-3.106, 1.792, -7.788], [-4.658, -0.898, -7.788], [-1.553, -0.898, -7.788], [-0.001, 5.378, -7.168], [-1.553, 2.688, -7.168], [-3.106, -0.001, -7.168], [-3.107, -0.001, -5.281], [-0.0, -0.002, -5.281], [-1.553, 2.689, -5.281], [-0.0, 1.792, -4.673], [-1.554, 4.482, -4.673], [-3.106, 1.792, -4.673], [0.0, 1.793, -2.781], [-1.553, 4.483, -2.781], [-3.106, 1.793, -2.781], [-3.106, 0.0, -2.193], [0.0, 0.0, -2.193], [-1.553, 2.69, -2.193], [-3.106, 0.0, -0.294], [0.0, 0.0, -0.294], [-1.553, 2.69, -0.294], [0.0, 1.793, 0.294], [-1.553, 4.483, 0.294], [-3.106, 1.793, 0.294], [0.0, 1.793, 2.193], [-1.553, 4.483, 2.193], [-3.106, 1.793, 2.193], [-3.106, 0.0, 2.781], [0.0, 0.0, 2.781], [-1.553, 2.69, 2.781], [-3.106, 0.0, 4.697], [-0.0, 0.0, 4.697], [-1.553, 2.69, 4.697], [-0.0, 1.794, 5.256], [-1.553, 4.484, 5.256], [-3.106, 1.794, 5.256], [-4.658, -0.895, 7.184], [-3.105, 1.795, 7.185], [-1.552, -0.895, 7.185], [-3.105, 0.002, 7.724], [-1.552, 2.691, 7.724], [-4.658, -2.688, 7.724], [-0.002, 0.001, 9.658], [-3.107, 0.001, 9.658], [-1.555, 2.691, 9.658], [-0.002, 1.794, 10.228], [-3.108, 1.794, 10.228], [-1.555, -0.895, 10.228], [-0.002, 0.0, 12.23], [-3.108, 0.0, 12.23], [-1.555, 2.69, 12.23], [-1.555, -0.897, 13.622], [-0.002, 1.793, 13.622], [-3.108, 1.793, 13.622], [-3.111, -0.002, 14.386], [-1.558, 2.688, 14.386], [-0.005, -0.002, 14.386], [-3.109, 1.79, 15.868], [-0.003, 1.79, 15.868], [-1.556, 4.48, 15.868], [-1.557, 2.686, 17.341], [-3.11, -0.004, 17.341], [-0.004, 5.376, 17.341], [-3.112, 1.789, 18.091], [-0.006, 1.789, 18.09], [-1.56, -0.901, 18.091], [-1.559, 2.686, 19.564], [-3.112, -0.004, 19.564], [-0.006, 5.375, 19.564], [-3.112, 1.787, 21.05], [-0.006, 1.787, 21.05], [-1.559, 4.477, 21.05]]}, "structure_relaxed_in_r2scan": {"lattice_angstrom": [[0.0, 5.38, 0.0], [-4.659, -2.69, 0.0], [-1.559, -2.691, 36.374]], "species": ["B", "B", "B", "Re", "Re", "Re", "B", "B", "B", "N", "N", "N", "Al", "Al", "Al", "N", "N", "N", "Al", "Al", "Al", "N", "N", "N", "Al", "Al", "Al", "N", "N", "N", "Al", "Al", "Al", "N", "N", "N", "Al", "Al", "Al", "N", "N", "N", "Al", "Al", "Al", "N", "N", "N", "Al", "Al", "Al", "N", "N", "N", "Al", "Al", "Al", "N", "N", "N", "Al", "Al", "Al", "Re", "Re", "Re", "B", "B", "B", "B", "B", "B", "Re", "Re", "Re", "B", "B", "B", "B", "B", "B", "Re", "Re", "Re", "B", "B", "B"], "cartesian_positions_angstrom": [[-3.106, 0.001, -14.575], [-1.553, 2.692, -14.575], [0.0, 0.002, -14.575], [-4.658, -0.895, -13.128], [-1.552, 4.484, -13.128], [-3.105, 1.794, -13.128], [-1.558, 2.692, -11.667], [-0.002, 0.002, -11.667], [-3.109, -0.002, -11.667], [-1.553, 2.69, -10.18], [-3.106, -0.0, -10.18], [-4.659, 2.69, -10.18], [-4.659, -0.896, -9.669], [-3.106, 1.793, -9.669], [-1.553, 4.483, -9.669], [-3.106, 1.793, -7.757], [-4.659, -0.897, -7.757], [-1.553, -0.897, -7.757], [-0.0, 5.38, -7.172], [-1.553, 2.69, -7.172], [-3.106, 0.0, -7.172], [-3.106, 0.0, -5.266], [-0.0, -0.0, -5.266], [-1.553, 2.69, -5.266], [0.0, 1.793, -4.686], [-1.553, 4.483, -4.686], [-3.106, 1.793, -4.686], [0.0, 1.793, -2.781], [-1.553, 4.483, -2.781], [-3.106, 1.793, -2.781], [-3.106, 0.0, -2.193], [0.0, 0.0, -2.193], [-1.553, 2.69, -2.193], [-3.106, 0.0, -0.294], [0.0, 0.0, -0.294], [-1.553, 2.69, -0.294], [0.0, 1.793, 0.294], [-1.553, 4.483, 0.294], [-3.106, 1.793, 0.294], [0.0, 1.793, 2.193], [-1.553, 4.483, 2.193], [-3.106, 1.793, 2.193], [-3.106, 0.0, 2.781], [0.0, 0.0, 2.781], [-1.553, 2.69, 2.781], [-3.107, -0.0, 4.685], [-0.001, -0.0, 4.685], [-1.554, 2.69, 4.685], [-0.001, 1.793, 5.266], [-1.554, 4.483, 5.266], [-3.107, 1.793, 5.266], [-4.661, -0.897, 7.172], [-3.108, 1.793, 7.172], [-1.554, -0.897, 7.172], [-3.108, -0.0, 7.753], [-1.555, 2.69, 7.753], [-4.66, -2.69, 7.753], [-0.003, -0.0, 9.652], [-3.108, -0.0, 9.652], [-1.556, 2.69, 9.652], [-0.002, 1.793, 10.266], [-3.108, 1.793, 10.266], [-1.555, -0.897, 10.266], [-0.001, -0.002, 12.29], [-3.107, -0.002, 12.29], [-1.554, 2.688, 12.29], [-1.558, -0.896, 13.694], [-0.006, 1.794, 13.694], [-3.111, 1.794, 13.694], [-3.109, -0.001, 14.454], [-1.556, 2.689, 14.454], [-0.003, -0.001, 14.454], [-3.11, 1.792, 15.893], [-0.004, 1.792, 15.893], [-1.557, 4.482, 15.893], [-1.558, 2.69, 17.388], [-3.111, -0.0, 17.388], [-0.005, 5.379, 17.388], [-3.111, 1.793, 18.114], [-0.005, 1.793, 18.114], [-1.558, -0.897, 18.114], [-1.56, 2.691, 19.586], [-3.113, 0.001, 19.586], [-0.007, 5.38, 19.586], [-3.112, 1.794, 21.067], [-0.006, 1.794, 21.067], [-1.559, 4.483, 21.067]]}}], "notes_on_the_results": {"notes": ["the search could add or remove atoms at the chemical potentials given, as if from a reservoir, and the interface energy includes what that gained; had the two crystals been their only source, with pure elements left over, the same cells would give 3.68 J/m², or less if those elements reacted in turn"]}, "run_times": ["structure search with the learned potential PET-MAD, 3 runs (87 to 251 atoms): 604 to 1,319 s each on 16 vCPUs (AMD EPYC).", "r²SCAN relaxation in our DFT code (87 atoms): 122 s on 16 vCPUs (AMD EPYC).", "r²SCAN single point in our DFT code (87 atoms): 122 s on 16 vCPUs (AMD EPYC)."]}